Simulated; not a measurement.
{"title": "the first reaction of Br₂ near the Si–Si dimer bond of (*Si)₂(*SiF)SiF, on Si(100)-(2×1), with one F on each dimer atom", "sort": "an etchant's first reaction at a bond", "process": "chemical etching, by neutral molecules or atoms in a vacuum, with no ions, light or solvent", "equation": "the surface + Br₂(g) → Br (on its neighbour Si52) + Br (on the site's own Si49), with the surface's Si49–Si52 (the named bond) parted", "notation": "A star marks an atom that is bound to the rest of the solid, a dot a dangling bond, and (g) one molecule or atom in the gas.", "surface": "Si(100)-(2×1), with one F on each dimer atom.", "molecules": ["Br₂, bromine"], "method": {"slab": "The slab was cut from the bulk crystal, with 7 atomic layers and an H-capped back. The lowest 2 layers and their H are held. For this record DFT relaxed all but the 32 held atoms of the slab's 80 (Si₅₆H₁₆F₈), in a periodic cell of 10.87 by 10.87 Å at 90° (1.18 nm²) that is 27.5 Å high. The cell's sides and the held atoms' places were set beforehand, with our DFT code, another plane-wave PAW code.", "dft": "Plane-wave PAW DFT in VASP 6.6.1, with a cutoff of 500 eV, a 2×2 mesh of k-points shifted from Γ by 0.5 and 0.5 of a step, Gaussian smearing of 0.01 eV and a dipole correction. Each gas is one molecule in a box, at the same cutoff. The PAW datasets are VASP's Br_GW, F_GW_new, H_GW and Si, whose projectors are applied in real space on slabs. Structures were converged on r²SCAN+rVV10's own forces, to 0.03 eV/Å unless a doubt says otherwise, by our optimiser, in which a learned potential only chooses the next point. Each energy is then a single point from a fresh start, with its total moment held at a whole number. Where a closed shell on a slab had orbitals that polarise easily, or a narrow gap, a start with opposed moments was tried too, and a triplet if that won, if the gap was narrow or, in r²SCAN+rVV10, if one atom had filled and empty levels close together. A molecule with a small gap was tried at other total moments. Other methods began from r²SCAN+rVV10's moments, and on a slab kept an open shell's total. The lowest state is given, and that search can miss a lower one. The values in HSE06-D3(BJ), rev-vdW-DF2 and RPBE are such single points on r²SCAN+rVV10's structures, and not those methods' own minima or saddles. RPBE has no dispersion term, so can put a state that dispersion binds, as it does a large adsorbed molecule, far too high. Short launches in RPBE start each run, seed its spins, and print the charges of r²SCAN+rVV10's orbitals, which they then hold still. Their energies and forces, of which VASP can warn, aren't used. HSE06's exact exchange is on VASP's coarser grid (PRECFOCK = Fast), which by an estimate puts about 1% of such cases off by 0.02 to 0.05 eV, or over 10% of a small value.", "search": "Paths were searched with the potential PET-MAD (PET-MAD-S 1.6, learned from r²SCAN without spin), with D3(BJ) added. From 3 choices of reacting atoms it relaxed 112 poses with the bonds half made, tried to climb from 19 of them to saddles, and drove the bonds from 10 other starts, and found 10 paths, repeats included. The choices were of these sorts: end on; side on. 5 of the lowest paths were then tried in DFT. The record gives one that runs downhill from the gas if there is one, and otherwise the lowest, preferring those without side reactions. Each saddle has a negative curvature in DFT, and was followed down on both sides. A lower path, or another reaction altogether, may exist. Any barrier between the gas and the path's start wasn't searched for in DFT. Beside those counts, a second search from 40 new starts, with another learned potential, offered DFT two further paths. The path that is given came from it. Paths that begin after some other reaction were refused. That was so for 4 of the first search's tries, so another reaction may come first.", "clusters": "A value “on a cluster” is the slab's in HSE06-D3(BJ), plus the named method's less HSE06-D3(BJ)'s on H12Br2F2Si9, which is cut from each structure around the reacting atoms, with H on its 12 cut bonds. A gas is its own cluster. Those runs are PySCF's, all-electron and scalar-relativistic (X2C), with density fitting and no counterpoise correction. The functionals are in x2c-TZVPPall with added diffuse functions, and the VV10 and rVV10 terms are evaluated on densities that were converged without them. Whatever the cluster leaves out, such as most of a molecule's binding by dispersion, stays the hybrid's. As a test of the cut, the change from r²SCAN+rVV10 to HSE06-D3(BJ) in the barrier differs by 0.02 eV between cluster and slab, or 6% of that value. In six steps of deposition, ωB97M-V's values on a cluster lay a mean 0.07 eV (6%) from its values on the whole slab in our DFT code, mostly binding more, and 0.19 eV (25%) for one adsorption.", "zero_point_terms": "They are harmonic, from the vibrations of 7 atoms at and around the reacting bonds, with all the others held. DFT's are from central differences of 0.03 Å, which soften the turning of an X–H, so that a free H₂'s or HF's reads up to about 200i cm⁻¹. "}, "known_errors": ["Where 17 saddles from the same search were set against experiments, mostly for small molecules on silicon and metals, r²SCAN+rVV10's energy from the gas was off by 0.38 eV on average (70% of their mean size), and too low in 16. Against seven measured activation energies of eliminations from silanes, halodisilanes and germanes in the gas, r²SCAN+rVV10 with zero-point terms was off by 0.18 eV on average (8%), and missed our mark on the changes between like reactions (0.28 eV off, or about 100% of their mean size). On those molecules ωB97M-V (7%) and CCSD(T) (5%) met our marks. The highest step of one atom's removal didn't predict the measured activation energies of eight whole etches of Si and SiO₂, and missed our mark. Three of those, all by halogens or their atoms, had a stage for which no path to a stable product was found, and the other five were off by 0.8 eV on average (about 80%). These checks, and any counts of repeated searches, are from calculations in our DFT code, another code. The quickest 26 of 28 steps that were searched afresh in both codes had the same sort of outcome, though in one a search found only a part of the path. Their r²SCAN+rVV10 barriers and other energies differed by a mean 0.018 eV (under 2%), and by at most 0.05 eV but for two reaction energies (0.13 and 0.28 eV), whose searches probably found different products. The other 2 weren't compared.", "In a random 44 steps with a whole barrier, a harder search from another seed moved that by a mean 0.04 eV (3%), and lowered no highest saddle by over 0.05 eV, but in two it found only a barrier 0.3 or 0.5 eV (5 or 48%) higher. Of eight with a partial or stray path, it lowered one by 1.05 eV (75% of those barriers' mean). Of 11 with no barrier, it gave a saddle in one. ", "Energies are electronic ones, extrapolated to no smearing, with no zero-point, thermal or entropy terms and no spin–orbit coupling. They hold for this slab and coverage, and the slab's size wasn't varied for this case.", "Only this bond was searched, so the etchant may react more easily at another. "], "doubts": ["Some of these results are doubtful; see the notes after them."], "reacting_bonds": {"mechanism_searched": "A search for the cleavage of just this bond found no path from the whole etchant and surface. So this one asked only for one Br–Br bond's parting beside it, and the equation tells what followed. A further try then did find a path for that cleavage, which has a record of its own.", "how_the_search_began": "end on", "bonds_to_break": ["Br81–Br82"], "pairs_that_the_search_drew_together": ["Si49–Br81"]}, "outcome": "One saddle was found on the path.", "values": [{"quantity": "barrier", "definition": "The energy of the saddle less that of the path's start.", "eV": {"r²SCAN+rVV10": 0.33, "HSE06-D3(BJ)": 0.44, "rev-vdW-DF2": 0.23, "RPBE": 0.51, "ωB97M-V on a cluster": 0.69}, "agreement": "The slab's 3 methods with dispersion span 0.21 eV, or 64% of r²SCAN+rVV10's value.", "zero_point_term_to_add_eV": {"r²SCAN+rVV10": -0.01}}, {"quantity": "saddle's energy from the gas", "definition": "The energy of the saddle less that of the reactants apart. It's negative where the saddle lies below the gas's level.", "eV": {"r²SCAN+rVV10": 0.08, "HSE06-D3(BJ)": 0.18, "rev-vdW-DF2": 0.02, "RPBE": 0.7, "ωB97M-V on a cluster": 0.46}, "agreement": "The slab's 3 methods with dispersion agree on the sign, and span 0.16 eV. RPBE, without dispersion, has the same sign as r²SCAN+rVV10.", "zero_point_term_to_add_eV": {"r²SCAN+rVV10": 0.0}}, {"quantity": "reverse barrier", "definition": "The energy of the saddle less that of the path's end.", "eV": {"r²SCAN+rVV10": 2.93, "HSE06-D3(BJ)": 2.94, "rev-vdW-DF2": 2.54, "RPBE": 2.22, "ωB97M-V on a cluster": 3.31}, "agreement": "The slab's 3 methods with dispersion span 0.40 eV, or 14% of r²SCAN+rVV10's value.", "zero_point_term_to_add_eV": {"r²SCAN+rVV10": -0.03}}, {"quantity": "largest rise", "definition": "Each method's own largest rise from one state to a later one, between the reactants and the products, among the states that it calculated. In r²SCAN+rVV10 it's from the path's start to the saddle.", "eV": {"r²SCAN+rVV10": 0.33, "HSE06-D3(BJ)": 0.44, "rev-vdW-DF2": 0.23, "RPBE": 0.7, "ωB97M-V on a cluster": 0.69}, "agreement": "The slab's 3 methods with dispersion span 0.21 eV, or 64% of r²SCAN+rVV10's value.", "zero_point_term_to_add_eV": {"r²SCAN+rVV10": -0.01}}, {"quantity": "adsorption energy", "definition": "The energy of the path's start less that of the reactants apart. It's negative where the gas binds, before it reacts. Only places near the reacting sites were searched.", "eV": {"r²SCAN+rVV10": -0.25, "HSE06-D3(BJ)": -0.26, "rev-vdW-DF2": -0.21, "RPBE": 0.19, "ωB97M-V on a cluster": -0.24}, "agreement": "The slab's 3 methods with dispersion agree on the sign, and span 0.05 eV, or 20% of r²SCAN+rVV10's value. RPBE, without dispersion, has the opposite sign to r²SCAN+rVV10.", "zero_point_term_to_add_eV": {"r²SCAN+rVV10": 0.01}}, {"quantity": "reaction energy", "definition": "The energy of the path's end less that of the reactants apart. It's negative where the step releases energy. The product is the minimum in which this path ends, and may not be the lowest.", "eV": {"r²SCAN+rVV10": -2.85, "HSE06-D3(BJ)": -2.75, "rev-vdW-DF2": -2.52, "RPBE": -1.52, "ωB97M-V on a cluster": -2.85}, "agreement": "The slab's 3 methods with dispersion agree on the sign, and span 0.33 eV, or 12% of r²SCAN+rVV10's value. RPBE, without dispersion, has the same sign as r²SCAN+rVV10.", "zero_point_term_to_add_eV": {"r²SCAN+rVV10": 0.03}}], "rate_constants": {"about": "log₁₀ of rates in s⁻¹ over one saddle at one site, by harmonic transition-state theory. Each takes its method's energies, and r²SCAN+rVV10's quantum vibrations of the atoms that the zero-point terms cover, with those under 50 cm⁻¹ raised to that. The spread is that of the methods with dispersion. It isn't the whole error, since tunnelling, other paths, anharmonic motion and the other atoms' entropy are left out. None is given where a barrier is too low for the theory, or from a molecule that the method binds by under 3kT. They haven't been checked against measurements, and aren't rates of growth or etching.", "tables": [{"of": "From the gas over the saddle. It's for a free site and an ideal gas at 1 Torr, and holds while adsorbed molecules mostly desorb again. None is given where they would mostly fill the site.", "rates": [{"celsius": 25, "log10_per_second": {"r²SCAN+rVV10": -0.1, "HSE06-D3(BJ)": -1.8, "rev-vdW-DF2": 1.0, "RPBE": -10.5, "ωB97M-V on a cluster": -6.4}, "spread_in_decades": 7.4}, {"celsius": 250, "log10_per_second": {"r²SCAN+rVV10": 0.8, "HSE06-D3(BJ)": -0.2, "rev-vdW-DF2": 1.4, "RPBE": -5.1, "ωB97M-V on a cluster": -2.8}, "spread_in_decades": 4.2}, {"celsius": 600, "log10_per_second": {"r²SCAN+rVV10": 1.4, "HSE06-D3(BJ)": 0.9, "rev-vdW-DF2": 1.8, "RPBE": -2.1, "ωB97M-V on a cluster": -0.7}, "spread_in_decades": 2.5}]}, {"of": "From the path's start over the saddle. The molecule can desorb instead, so this doesn't rank gases by how readily they react.", "rates": [{"celsius": 25, "log10_per_second": {"r²SCAN+rVV10": 6.5, "HSE06-D3(BJ)": 4.6, "rev-vdW-DF2": 8.2, "RPBE": null, "ωB97M-V on a cluster": 0.4}, "spread_in_decades": 7.8}, {"celsius": 250, "log10_per_second": {"r²SCAN+rVV10": 8.9, "HSE06-D3(BJ)": 7.8, "rev-vdW-DF2": 9.8, "RPBE": null, "ωB97M-V on a cluster": 5.4}, "spread_in_decades": 4.4}, {"celsius": 600, "log10_per_second": {"r²SCAN+rVV10": 10.1, "HSE06-D3(BJ)": 9.5, "rev-vdW-DF2": null, "RPBE": null, "ωB97M-V on a cluster": 8.0}}]}, {"of": "Backwards from the path's end over the saddle.", "rates": [{"celsius": 25, "log10_per_second": {"r²SCAN+rVV10": -36.5, "HSE06-D3(BJ)": -36.6, "rev-vdW-DF2": -29.8, "RPBE": -24.5, "ωB97M-V on a cluster": -42.9}, "spread_in_decades": 13.1}, {"celsius": 250, "log10_per_second": {"r²SCAN+rVV10": -15.3, "HSE06-D3(BJ)": -15.3, "rev-vdW-DF2": -11.5, "RPBE": -8.4, "ωB97M-V on a cluster": -18.9}, "spread_in_decades": 7.4}, {"celsius": 600, "log10_per_second": {"r²SCAN+rVV10": -4.0, "HSE06-D3(BJ)": -4.0, "rev-vdW-DF2": -1.7, "RPBE": 0.1, "ωB97M-V on a cluster": -6.2}, "spread_in_decades": 4.5}]}]}, "states": {"about": "All of these are r²SCAN+rVV10's, unless a key names another method. An atom's number is its place in the cell, and a bonded neighbour is any atom within about 1.3 times the sum of the covalent radii, which at a saddle can be a mere contact. Energies count from the surface before the step, with any arriving gas far away. An imaginary wavenumber is from DFT's curvature along a direction that the optimiser's model gave, so its size is roughly a lower limit. A slab's gap and edges are those of the whole thin slab at its k-points, surface states and underside included, so they aren't the material's own. Those points omit Γ, so they can overstate even the slab's gap, and serve only to compare states. Where a molecule has no bound empty level, its LUMO is a state of its box. The dipole is the whole cell's, and is positive where its positive end is on top. Bader's charges are left out where their basins were doubtful, and on a slab with covalent bonds between like atoms, where their signs can mislead. Hirshfeld's are on another scale, and are usually several times smaller. ", "in_order": [{"state": "the surface before the step", "is": "a minimum", "bonded_neighbours_Å": {"Si49": "F73 1.60, Si41 2.35, Si48 2.35, Si52 2.42"}, "hirshfeld_charges_e": {"Si49": 0.19}, "gap_eV": {"r²SCAN+rVV10": 1.43, "HSE06-D3(BJ)": 1.88}, "band_edges_from_the_vacuum_eV": {"r²SCAN+rVV10": {"highest_filled": -6.77, "lowest_empty": -5.34}, "HSE06-D3(BJ)": {"highest_filled": -7.13, "lowest_empty": -5.25}}, "dipole_e_Å": -1.02}, {"state": "the arriving gas", "is": "a molecule of Br₂", "lengths_Å": {"Br81–Br82": 2.29}, "bonded_neighbours_Å": {"Br81": "Br82 2.29", "Br82": "Br81 2.29"}, "hirshfeld_charges_e": {"Br81": 0.0, "Br82": 0.0}, "homo_lumo_gap_eV": {"r²SCAN+rVV10": 2.64, "HSE06-D3(BJ)": 3.7}}, {"state": "the path's start", "is": "a minimum", "energy_eV": -0.25, "lengths_Å": {"Br81–Br82": 2.29, "Si49–Br81": 4.07}, "bonded_neighbours_Å": {"Si49": "F73 1.61, Si41 2.35, Si48 2.35, Si52 2.42", "Br81": "Br82 2.29", "Br82": "Br81 2.29"}, "hirshfeld_charges_e": {"Si49": 0.18, "Br81": 0.04, "Br82": 0.02}, "gap_eV": {"r²SCAN+rVV10": 1.43, "HSE06-D3(BJ)": 1.88}, "dipole_e_Å": -0.94}, {"state": "the saddle", "is": "a saddle", "energy_eV": 0.08, "lengths_Å": {"Br81–Br82": 2.4, "Si49–Br81": 2.8}, "bonded_neighbours_Å": {"Si49": "F73 1.61, Si48 2.36, Si41 2.37, Si52 2.68, Br81 2.80", "Br81": "Br82 2.40, Si49 2.80, Si52 2.80", "Br82": "Br81 2.40"}, "hirshfeld_charges_e": {"Si49": 0.19, "Br81": 0.09, "Br82": -0.04}, "gap_eV": {"r²SCAN+rVV10": 1.15, "HSE06-D3(BJ)": 1.66}, "dipole_e_Å": -1.0, "other_bonds_since_the_reactants": "Si52–Br81 formed"}, {"state": "the path's end", "is": "a minimum", "energy_eV": -2.85, "lengths_Å": {"Br81–Br82": 3.44, "Si49–Br81": 4.38}, "bonded_neighbours_Å": {"Si49": "F73 1.62, Br82 2.19, Si41 2.36, Si48 2.36", "Br81": "Si52 2.19", "Br82": "Si49 2.19"}, "hirshfeld_charges_e": {"Si49": 0.23, "Br81": -0.03, "Br82": -0.03}, "gap_eV": {"r²SCAN+rVV10": 1.46, "HSE06-D3(BJ)": 1.92}, "dipole_e_Å": -0.79, "other_bonds_since_the_reactants": "Si49–Br82 and Si52–Br81 formed, and Si49–Si52 parted"}]}, "structures": {"about": "Positions in Å of the reacting groups and the atoms that hold them, with the vacuum along +z. The minima and saddles are r²SCAN+rVV10's. The slab is periodic in its plane, so two bonded atoms may be printed a cell apart.", "the path's start": "Si41 4.14 6.74 13.71; Si48 1.42 4.02 13.74; Si49 3.23 4.94 14.92; Si52 4.94 3.23 14.92; F73 2.89 5.36 16.43; Br81 2.77 2.69 18.28; Br82 1.28 1.24 19.25", "the saddle": "Si41 4.17 6.71 13.68; Si48 1.41 4.01 13.77; Si49 3.14 5.04 15.00; Si52 5.04 3.15 15.00; F73 2.62 5.94 16.23; Br81 3.10 3.12 17.03; Br82 2.16 2.20 19.04", "the path's end": "Si41 4.15 6.78 13.73; Si48 1.38 4.01 13.74; Si49 2.50 5.67 14.99; Si52 5.64 2.51 14.97; F73 1.34 6.80 15.02; Br81 5.22 2.93 17.08; Br82 2.82 5.40 17.14"}, "notes_on_the_results": {"doubts": ["By the path's end, Si49–Si52 parted too. The search didn't ask for that, and the energies include it.", "One of the potential's lowest adsorbed complexes reacted as DFT relaxed it, by this step or another, so there may be a way with no barrier."]}, "run_times": ["search for the step's paths with the learned potential PET-MAD and D3(BJ), 2 runs (82 atoms): 1,911 to 2,041 s each on 16 vCPUs (AMD EPYC, Intel Xeon).", "starts for a second search with the learned potential PET-MAD and D3(BJ), 2 runs (82 atoms): 170 to 242 s each on 8 vCPUs (AMD EPYC).", "searches for saddles and their ends with a learned potential, and not DFT, 2 runs (82 atoms): 171 to 245 s each on one shared H100.", "search for the lowest product with the learned potential PET-MAD and D3(BJ) (82 atoms): 234 s on 16 vCPUs (AMD EPYC).", "single points on a second search's paths with the learned potential PET-MAD and D3(BJ) (82 atoms): 35 s on 4 vCPUs (AMD EPYC).", "single points of a molecule or a capped cluster in HSE06-D3(BJ), ωB97M-V, r²SCAN+rVV10, in a triple-zeta basis, in PySCF, 7 runs (23 to 25 atoms): 293 to 390 s each on 16 vCPUs (AMD EPYC, Intel Xeon).", "single points of a molecule or a capped cluster in HSE06-D3(BJ), ωB97M-V, r²SCAN+rVV10, in a triple-zeta basis, in PySCF (2 atoms): 13 s on 8 vCPUs (Intel Xeon).", "search for open lines to the bond with the learned potential PET-MAD and D3(BJ) (82 atoms): 319 s on 16 vCPUs (AMD EPYC).", "first guesses at the step's saddles with the learned potential PET-MAD and D3(BJ) (82 atoms): 114 s on 16 vCPUs (Intel Xeon).", "relaxations with a learned potential, and not DFT (82 atoms): 30 s on one shared H100.", "checks of the proposed structures with the learned potential PET-MAD and D3(BJ) (82 atoms): 16 s on 8 vCPUs (AMD EPYC).", "search for an intact product with the learned potential PET-MAD and D3(BJ) (82 atoms): 323 s on 16 vCPUs (AMD EPYC)."]}